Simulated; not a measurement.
{"formula": "La2Pt3AlSi4", "space_group": "P-4m2", "property": "relaxed structure and formation energy", "method": {"name": "r²SCAN", "program": "dft", "known_error": "On alloys and other crystals with few anions or none in our tests, it missed measured formation enthalpies by 0.05 eV per atom and volumes by 1.5% on average. Its competing phases and elements may have used any of our builds. Put on one zero, their energies agreed within 0.13 meV per atom in nine of ten, but about one magnetic run in fifty ended in another state."}, "notes": ["A learned potential took the relaxation's first steps, and DFT finished it. No distortion of lower symmetry was looked for, except any that an order of spins or orbitals brings, so the crystal may be unstable against one.", "The values with spin–orbit coupling rest on a further run, with no atom moved. All the others leave it out.", "The hull is built from a list of measured and predicted phases of these elements, in the same method. Most of those were relaxed by a learned potential and then loosely by DFT, which in a few left the potential's cell as it was.", "In our tests the cohesive energies of 22 transition metals missed by 0.4 eV per atom on average, and a compound carries its elements' errors in proportion.", "The states at the Fermi level are averaged over about 0.1 eV.", "A label such as Pt1 counts that element's sites, in the structure's order.", "The formation energy is relative to double hcp La, fcc Pt, fcc Al and diamond Si.", "Our list of phases has no other structure of this formula, so none was compared."], "values": {"formation_energy_eV_per_atom": -1.096, "energy_above_hull_meV_per_atom": 16, "cohesive_energy_eV_per_atom": 5.81, "band_gap_eV": 0.0, "states_at_fermi_level_per_eV_per_atom": 0.34, "unenhanced_sommerfeld_coefficient_mJ_per_K2_per_mol_of_atoms": 0.8, "density_g_per_cm3": 9.05, "volume_Å3_per_atom": 18.4, "magnetic_order": "none", "formation_energy_with_spin_orbit_eV_per_atom": -1.092, "band_gap_with_spin_orbit_eV": 0.0, "states_at_fermi_level_with_spin_orbit_per_eV_per_atom": 0.32, "dimensions_of_bonding": 3, "is_polar": false, "nearest_neighbours_Å": {"Pt–Si": 2.44, "Al–Si": 2.57, "La–Si": 3.22}, "neighbours": {"La": "8 Si (4 at 3.22 and 4 at 3.27 Å), 6 Pt (4 at 3.27 and 2 at 3.37 Å) and 2 Al at 3.37 Å", "Pt1": "4 Si at 2.57 Å, 4 Al at 3.00 Å and 4 La at 3.37 Å", "Pt2": "5 Si (4 at 2.44 and 1 at 2.46 Å) and 4 La at 3.27 Å", "Al": "4 Si at 2.57 Å, 4 Pt at 3.00 Å and 4 La at 3.37 Å", "Si1 and Si2": "4 Pt at 2.44 Å, 4 Si at 3.00 Å and 4 La at 3.27 Å", "Si3": "3 Pt (1 at 2.46 and 2 at 2.57 Å), 2 Al at 2.57 Å and 4 La at 3.22 Å"}, "shortest_distances_of_other_pairs_Å": {"Pt–Pt": 3.85}, "lowest_mixture_of_other_formulas": [{"formula": "LaPtSi2", "space_group": "Cmcm", "share_of_atoms": 0.667, "formation_energy_eV_per_atom": -1.101, "structure_is_from": "the Materials Project"}, {"formula": "Pt2Al3", "space_group": "P-3m1", "share_of_atoms": 0.167, "formation_energy_eV_per_atom": -1.083, "structure_is_from": "the Materials Project"}, {"formula": "LaPt2Si2", "space_group": "P4/nmm", "share_of_atoms": 0.167, "formation_energy_eV_per_atom": -1.189, "structure_is_from": "the Materials Project"}], "energy_above_that_mixture_meV_per_atom": 16}, "structure": {"cell": {"a": 4.246, "c": 10.207}, "sites": [["La", "2g", 0, 0.5, 0.2562], ["Pt", "1a", 0, 0, 0], ["Pt", "2g", 0, 0.5, 0.6178], ["Al", "1b", 0.5, 0.5, 0], ["Si", "1c", 0.5, 0.5, 0.5], ["Si", "1d", 0, 0, 0.5], ["Si", "2g", 0, 0.5, 0.8589]], "relaxed_in": "r²SCAN", "before_relaxation": {"source": "a calculated one from the Alexandria database", "space_group": "P-4m2", "cell": {"a": 4.253, "c": 10.245}, "sites": [["La", "2g", 0, 0.5, 0.2561], ["Pt", "1a", 0, 0, 0], ["Pt", "2g", 0, 0.5, 0.6191], ["Al", "1b", 0.5, 0.5, 0], ["Si", "1c", 0.5, 0.5, 0.5], ["Si", "1d", 0, 0, 0.5], ["Si", "2g", 0, 0.5, 0.8588]]}}, "notes_on_the_results": {"notes": ["No lower state came from starting with parallel or opposed spins."]}, "run_times": {"relaxation_and_ground_state": ["The learned potential PET-MAD, first guess at the structure, which DFT may not use (10 atoms): 23 s on 4 vCPUs (AMD EPYC).", "r²SCAN single point, 8 runs (10 atoms): from 9 s (196 k-points, light settings) to 33 s (196 k-points, spin-polarised, light settings) on 4 vCPUs (AMD EPYC), summing to 2.2 min.", "r²SCAN single point, 4 runs (20 atoms, spin-polarised, light settings): from 14 s (98 k-points) to 20 s (108 k-points) on 16 vCPUs (AMD EPYC), summing to 69 s.", "r²SCAN relaxation (10 atoms, 196 k-points, 5 steps): 22 s on 4 vCPUs (AMD EPYC).", "r²SCAN single point with band energies (10 atoms, 256 k-points, bands at 126 k-points): 13 s on 16 vCPUs (AMD EPYC).", "r²SCAN single point with density of states (10 atoms, 147 k-points, 1,176-point k-mesh for the density of states): 21 s on 4 vCPUs (AMD EPYC).", "r²SCAN+SOC single point with density of states (10 atoms, 147 k-points, 1,176-point k-mesh for the density of states): 29 s on 16 vCPUs (AMD EPYC).", "Together these used 43 vCPU-minutes."]}}